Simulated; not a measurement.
{"formula": "K2B4O7", "space_group": "P-1", "property": "refractive index and optical absorption", "method": {"name": "r²SCAN by independent particles, moved to HSE06's gap, without excitons, local fields, phonons or spin–orbit coupling", "program": "dft", "known_error": "In our tests on 54 crystals with direct gaps over 1.2 eV, it missed the refractive index measured below the gap by 3% on average, while Abbe numbers were about a quarter too high, and absorption near the edge was often only half the measured."}, "notes": ["The onsets share the error of HSE06's gap. In our tests on 19 crystals other than halides to which it gave over 6 eV, HSE06 missed the measured gap, mostly an edge of absorption, by 0.65 eV on average, and was usually too narrow.", "The remaining notes are on the crystal's structure and ground state.", "The gap in r²SCAN is typically 20 to 30% too narrow, by our tests."], "values": {"refractive_index_at_long_wavelengths": 1.54, "electronic_permittivity": 2.38, "refractive_index_at_589_nm": 1.55, "refractive_index_at_589_nm_by_polarisation": {"nearly perpendicular to the ac plane": 1.54, "at 12° from a": 1.55, "nearly perpendicular to the ab plane": 1.57}, "birefringence_at_long_wavelengths": 0.025, "birefringence_at_589_nm": 0.025, "abbe_number": 85, "onset_of_direct_absorption_at_1_per_μm_eV": 7.42, "onset_above_band_gap_eV": 0.77, "onset_of_direct_absorption_at_10_per_μm_eV": 8.56, "direct_absorption_at_589_nm_per_μm": 0, "efficiency_of_an_ideal_solar_cell_0.5_μm_thick_by_direct_absorption_percent": 0.0}, "structure": {"cell": {"a": 6.5, "b": 9.599, "c": 10.398, "alpha": 89.38, "beta": 77.34, "gamma": 78.8}, "sites": [["K", "2i", 0.1293, 0.1254, 0.0414], ["K", "2i", 0.1628, 0.5226, 0.1275], ["K", "2i", 0.2474, 1.0035, 0.4053], ["K", "2i", 0.2897, 0.6268, 0.5027], ["B", "2i", 0.0492, 0.1536, 0.7313], ["B", "2i", 0.1684, 0.3006, 0.5461], ["B", "2i", 0.3094, 0.9104, 0.7295], ["B", "2i", 0.3141, 0.3128, 0.7484], ["B", "2i", 0.3672, 0.8084, 0.1577], ["B", "2i", 0.3756, 0.5556, 0.8126], ["B", "2i", 0.3841, 0.2986, 0.3148], ["B", "2i", 0.4437, 0.7775, 0.9059], ["O", "2i", 0.0124, 0.2292, 0.6093], ["O", "2i", 0.1523, 0.8693, 0.1822], ["O", "2i", 0.1555, 0.231, 0.8044], ["O", "2i", 0.1755, 0.0111, 0.677], ["O", "2i", 0.1807, 0.321, 0.4135], ["O", "2i", 0.2689, 0.4454, 0.8312], ["O", "2i", 0.3006, 0.9021, 0.8619], ["O", "2i", 0.3006, 0.3515, 0.6104], ["O", "2i", 0.3286, 0.6552, 0.9138], ["O", "2i", 0.3516, 0.2554, 0.19], ["O", "2i", 0.4557, 0.8148, 0.6395], ["O", "2i", 0.4601, 0.763, 0.2611], ["O", "2i", 0.4729, 0.4326, 0.3006], ["O", "2i", 0.4886, 0.8026, 0.0326]], "relaxed_in": "r²SCAN", "starting_structure": "a measured one from the Crystallography Open Database"}, "ground_state": {"method": "r²SCAN", "program": "dft", "energy_above_hull_meV_per_atom": 0, "magnetic_order": "none"}, "notes_on_the_results": {"notes": ["Every transition is moved up by 1.15 eV, which makes the least direct gap 6.70 eV, as in HSE06. The band gap in HSE06 is 6.64 eV, and without phonons nothing is absorbed between the two.", "The transition across r²SCAN's least direct gap, at Γ, is forbidden or nearly so: its Kane energy 2|p|²/m is under 0.01 eV. The first transition at that point whose mean Kane energy is 1 eV or more lies 2.70 eV higher.", "Direct absorption that is under 1 per μm, but can still matter in a thick piece, begins at the least direct gap of 6.70 eV.", "Some polarisation reaches 1 per μm at 6.89 eV, and at 7.78 eV all of them do, a spread of 0.89 eV. The first polarisation lies at 34° from b and the last nearly perpendicular to the bc plane, 68° apart.", "Up to 14 eV, the mean ε₂, smoothed by 0.1 eV, has peaks of 1.9 at 10.0 eV and 1.8 at 12.5 eV."]}, "run_times": {"this_property": ["HSE06 single point with band energies (52 atoms, 12 k-points, bands at 7 k-points): 37 s on 32 vCPUs (AMD EPYC).", "r²SCAN single point with independent-particle optics (52 atoms, 32 k-points, 293 bands, k·p interpolation between the k-points): 62 s on 16 vCPUs (AMD EPYC).", "r²SCAN single point with independent-particle optics (52 atoms, 32 k-points, 1 k-point for the optics, 99 empty bands): 38 s on 16 vCPUs (AMD EPYC).", "Together these used 46 vCPU-minutes."]}}